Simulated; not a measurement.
{"material": "ZrB₂ on diamond(110)", "family": "contacts to diamond", "design": {"semiconductor": "diamond", "face": "(110)", "contact": "ZrB2", "termination": null}, "name": "ZrB₂ on diamond(110)", "semiconductor": "diamond", "semiconductor_face": "(110)", "contact": "ZrB2", "contact_structure": "AlB₂ type", "contact_space_group": "P6/mmm", "spin": "none, so any magnetic order is left out", "terminating_element": null, "segregated_element": null, "method": "Periodic cells of alternating semiconductor and contact, each with two interfaces and its own orientation of the contact, which takes the strain. The learned potential PET-MAD chose each cell's endings and arrangement. Our DFT code then relaxed all but the semiconductor's middle in r²SCAN (PAW, 480 eV). A barrier joins r²SCAN's Fermi level to the bulk's HSE06 band edges through the electrostatic potential in that middle, with spin–orbit coupling in the valence edge. It and the interface energy are means of the cell's two interfaces. The interface energy is against the bulk semiconductor and the strained contact, whose strain energy is the learned potential's, at the chemical potentials given, which are in the middle of any range that is left free, and against the pure element for any added atoms. That with no reservoir has each cell at the potentials that favour it least, of those that the two crystals allow. A relaxation has settled once its forces are under 0.12 eV/Å and the next step promises under 0.03 eV, or once they are under 0.35 eV/Å and two steps have gained under 0.03 eV.", "check_against_measurements": {"summary": "This method failed its comparison with measurements on such contacts. Against published hole barriers of 38 contacts on bare or terminated diamond, it was 0.62 eV off (root mean square), and 0.31 eV too high on average. The difference between two contacts or terminations was 0.66 eV off, which ties with the 0.67 eV of predicting none. Compounds and interface energies are unchecked. That comparison came before terminated faces were made to keep their order, and a rerun of most of those cases was no better. The calculated gap is 5.30 eV, against a measured 5.47 (as quoted by Baumann and Nemanich, Journal of Applied Physics 83, 2072, 1998). So these values are this method's, and aren't known to be a real contact's.", "properties": {}}, "notes": ["every interface is clean and at 0 K; the search lets the outer 3 to 4 Å of each crystal mix, which for a reactive metal can take up most or all of the contact, as that may be only 11 Å thick", "the search is short and can miss the lowest arrangement, and the barriers have no image lowering or band bending", "the k-mesh is shifted to leave out the zone's centre, so states at a band's very edge aren't sampled; a negative barrier means that the Fermi level lies in the band, and its size is rough", "VASP supplied the band edges' small steps from the k-mesh to the true extrema, and the spin–orbit shift"], "electron_barrier_eV": 4.18, "hole_barrier_eV": 1.12, "hse06_band_gap_eV": 5.3, "interface_energy_J_per_m2": 4.95, "interface_energy_with_no_reservoir_J_per_m2": 5.54, "values_are": "means over the cells", "cells_without_a_result": 0, "barrier_standard_error_eV": 0.11, "barrier_standard_error_is": "from these cells' scatter", "chemical_potentials_against_the_elements_eV": {"C": 0.0, "Zr": -1.6, "B": -0.8}, "cells": [{"contact_face": "(10-10)", "contact_strains_percent": [2.4, -6.6], "area_angstrom2": 53.8, "formula": "C157B40Zr25", "electron_barrier_eV": 4.29, "hole_barrier_eV": 1.0, "interface_energy_J_per_m2": 4.52, "rough_electron_barriers_at_the_semiconductors_upper_and_lower_faces_from_the_field_in_its_middle_eV": [4.41, 4.18], "k_mesh": [4, 4, 1], "largest_force_eV_per_angstrom": 0.304, "relaxation_settled": true, "thickest_mixed_layer_angstrom": 0.0, "contact_atoms": 65, "contact_atoms_over_3.6_angstrom_from_the_semiconductors": 43, "structure_from_the_learned_potential": {"lattice_angstrom": [[0.0, 7.121, 0.0], [-7.553, 0.0, 0.0], [-0.197, 3.523, 30.408]], "species": ["Zr", "Zr", "Zr", "Zr", "Zr", "B", "B", "B", "B", "B", "B", "B", "B", "B", "B", "Zr", "Zr", "Zr", "Zr", "Zr", "C", "C", "C", "C", "C", "C", "C", "C", "C", "C", "C", "C", "C", "C", "C", "C", "C", "C", "C", "C", "C", "C", "C", "C", "C", "C", "C", "C", "C", "C", "C", "C", "C", "C", "C", "C", "C", "C", "C", "C", "C", "C", "C", "C", "C", "C", "C", "C", "C", "C", "C", "C", "C", "C", "C", "C", "C", "C", "C", "C", "C", "C", "C", "C", "C", "C", "C", "C", "C", "C", "C", "C", "C", "C", "C", "C", "C", "C", "C", "C", "C", "C", "C", "C", "C", "C", "C", "C", "C", "C", "C", "C", "C", "C", "C", "C", "C", "C", "C", "C", "C", "C", "C", "C", "C", "C", "C", "C", "C", "C", "C", "C", "C", "C", "C", "C", "C", "C", "C", "C", "C", "C", "C", "C", "C", "C", "C", "C", "C", "C", "C", "C", "C", "C", "C", "C", "C", "C", "C", "C", "C", "C", "C", "C", "C", "C", "C", "C", "C", "C", "C", "C", "C", "C", "C", "C", "C", "Zr", "Zr", "Zr", "Zr", "Zr", "B", "B", "B", "B", "B", "B", "B", "B", "B", "B", "Zr", "Zr", "Zr", "Zr", "Zr", "B", "B", "B", "B", "B", "B", "B", "B", "B", "B", "Zr", "Zr", "Zr", "Zr", "Zr", "B", "B", "B", "B", "B", "B", "B", "B", "B", "B"], "cartesian_positions_angstrom": [[-2.708, 6.538, -13.045], [-5.741, 5.107, -13.042], [-4.213, 2.265, -13.037], [-7.233, 0.825, -13.028], [-1.2, 3.686, -13.025], [-3.473, 4.427, -12.116], [-1.917, 1.536, -12.106], [-4.992, 0.13, -12.105], [-6.505, 2.961, -12.079], [-0.448, 5.807, -12.068], [-4.231, 5.831, -11.302], [-1.18, 0.115, -11.269], [-5.714, 1.556, -11.258], [-7.271, 4.38, -11.258], [-2.67, 2.994, -11.143], [-4.984, 3.769, -10.203], [-3.464, 0.792, -10.196], [-6.432, 6.477, -10.115], [-2.058, 5.204, -10.108], [-0.404, 2.161, -10.09], [-2.62, 2.858, -9.596], [-2.536, 3.569, -8.244], [-6.278, 4.421, -8.211], [-5.052, 0.081, -8.197], [-2.522, 0.012, -8.189], [-7.545, 3.582, -8.179], [-0.013, 0.061, -8.163], [-1.268, 0.849, -8.15], [-3.791, 4.417, -8.159], [-1.234, 4.411, -8.15], [-6.326, 0.841, -8.112], [-5.029, 3.606, -8.057], [-3.787, 0.85, -8.053], [-5.036, 6.222, -6.954], [-3.778, 5.354, -6.957], [-1.261, 1.793, -6.934], [-6.286, 5.354, -6.953], [-2.519, 6.209, -6.939], [-2.516, 2.654, -6.934], [-6.293, 1.812, -6.935], [0.003, 6.204, -6.928], [0.006, 2.669, -6.927], [-1.256, 5.341, -6.936], [-3.776, 1.794, -6.906], [-5.034, 2.663, -6.896], [-2.504, 3.559, -5.679], [-5.043, 0.006, -5.678], [-6.303, 0.894, -5.668], [-1.252, 0.888, -5.666], [0.001, 7.109, -5.666], [-3.764, 4.455, -5.668], [-2.511, -0.001, -5.674], [-6.301, 4.451, -5.667], [-0.008, 3.56, -5.664], [-1.256, 4.464, -5.661], [-3.775, 0.889, -5.649], [-5.032, 3.573, -5.651], [-6.287, 1.782, -4.403], [-1.254, 1.779, -4.409], [-5.032, 6.238, -4.415], [-3.777, 5.343, -4.407], [0.003, 6.222, -4.402], [-1.264, 5.344, -4.401], [-2.52, 6.234, -4.41], [-6.285, 5.344, -4.407], [-2.515, 2.665, -4.407], [-7.548, 2.668, -4.404], [-5.032, 2.679, -4.404], [-3.777, 1.78, -4.398], [0.0, 0.0, -3.147], [-1.259, 4.451, -3.147], [0.0, 3.561, -3.147], [-1.259, 0.89, -3.147], [-5.036, 0.0, -3.147], [-6.294, 4.451, -3.147], [-5.036, 3.561, -3.147], [-6.294, 0.89, -3.147], [-2.518, 0.0, -3.147], [-3.777, 4.451, -3.147], [-2.518, 3.561, -3.147], [-3.777, 0.89, -3.147], [-6.294, 1.78, -1.888], [0.0, 6.231, -1.888], [-6.294, 5.341, -1.888], [0.0, 2.67, -1.888], [-3.777, 1.78, -1.888], [-5.036, 6.231, -1.888], [-3.777, 5.341, -1.888], [-5.036, 2.67, -1.888], [-1.259, 1.78, -1.888], [-2.518, 6.231, -1.888], [-1.259, 5.341, -1.888], [-2.518, 2.67, -1.888], [-5.036, 3.561, -0.629], [-6.294, 0.89, -0.629], [-5.036, 0.0, -0.629], [-6.294, 4.451, -0.629], [-2.518, 3.561, -0.629], [-3.777, 0.89, -0.629], [-2.518, 0.0, -0.629], [-3.777, 4.451, -0.629], [0.0, 3.561, -0.629], [-1.259, 0.89, -0.629], [0.0, 0.0, -0.629], [-1.259, 4.451, -0.629], [-3.777, 5.341, 0.629], [-5.036, 2.67, 0.629], [-3.777, 1.78, 0.629], [-5.036, 6.231, 0.629], [-1.259, 5.341, 0.629], [-2.518, 2.67, 0.629], [-1.259, 1.78, 0.629], [-2.518, 6.231, 0.629], [-6.294, 5.341, 0.629], [-7.553, 2.67, 0.629], [-6.294, 1.78, 0.629], [-7.553, 6.231, 0.629], [-2.518, 0.0, 1.888], [-3.777, 4.451, 1.888], [-2.518, 3.561, 1.888], [-3.777, 0.89, 1.888], [0.0, 0.0, 1.888], [-1.259, 4.451, 1.888], [0.0, 3.561, 1.888], [-1.259, 0.89, 1.888], [-5.036, 0.0, 1.888], [-6.294, 4.451, 1.888], [-5.036, 3.561, 1.888], [-6.294, 0.89, 1.888], [-1.259, 1.78, 3.147], [-2.518, 6.231, 3.147], [-1.259, 5.341, 3.147], [-2.518, 2.67, 3.147], [-6.294, 1.78, 3.147], [-7.553, 6.231, 3.147], [-6.294, 5.341, 3.147], [-7.553, 2.67, 3.147], [-3.777, 1.78, 3.147], [-5.036, 6.231, 3.147], [-3.777, 5.341, 3.147], [-5.036, 2.67, 3.147], [-3.779, 4.45, 4.396], [-5.042, -0.004, 4.399], [-2.521, 0.004, 4.405], [-6.3, 4.443, 4.402], [-7.552, 0.004, 4.413], [-2.517, 3.561, 4.411], [-6.294, 0.897, 4.41], [-1.254, 4.448, 4.409], [-7.553, 3.552, 4.41], [-1.262, 0.889, 4.407], [-3.783, 0.887, 4.414], [-5.038, 3.558, 4.415], [-3.782, 5.356, 5.641], [-5.042, 6.214, 5.644], [-2.516, 6.202, 5.67], [-7.55, 6.222, 5.671], [-6.303, 5.363, 5.669], [-1.27, 5.344, 5.67], [-7.563, 2.649, 5.676], [-1.261, 1.792, 5.675], [-2.526, 2.655, 5.696], [-6.293, 1.794, 5.699], [-5.04, 2.655, 5.704], [-3.778, 1.793, 5.702], [-3.802, 4.433, 6.812], [-5.011, 0.015, 6.812], [-6.334, 4.382, 6.819], [-2.485, 0.059, 6.822], [-0.034, 3.635, 6.909], [-1.234, 0.807, 6.912], [-1.301, 4.442, 6.926], [-7.515, 0.005, 6.924], [-6.265, 0.868, 6.942], [-5.071, 3.643, 6.941], [-3.745, 0.807, 6.942], [-2.551, 3.579, 6.944], [-0.643, 5.787, 8.853], [-6.587, 2.905, 8.876], [-2.245, 1.544, 8.874], [-3.626, 4.289, 8.953], [-5.212, 0.155, 8.954], [-5.929, 5.08, 10.012], [-2.903, 6.483, 10.012], [-7.461, 0.802, 10.016], [-1.37, 3.643, 10.016], [-4.416, 2.221, 10.045], [-0.641, 2.222, 10.824], [-6.706, 6.487, 10.846], [-2.129, 5.077, 10.847], [-5.181, 3.649, 10.863], [-3.655, 0.793, 10.862], [-7.436, 4.354, 11.786], [-1.399, 0.09, 11.786], [-5.932, 1.508, 11.799], [-2.902, 2.935, 11.799], [-4.417, 5.782, 11.805], [-3.66, 0.797, 12.748], [-5.174, 3.648, 12.748], [-0.64, 2.223, 12.744], [-6.687, 6.492, 12.742], [-2.146, 5.074, 12.744], [-4.417, 2.221, 13.657], [-5.929, 5.07, 13.656], [-1.393, 3.648, 13.657], [-7.442, 0.796, 13.655], [-2.904, 6.496, 13.659], [-6.683, 2.931, 14.585], [-0.64, 5.783, 14.585], [-3.66, 4.361, 14.586], [-2.153, 1.515, 14.583], [-5.174, 0.085, 14.585], [-4.418, 2.224, 15.514], [-5.926, 5.071, 15.516], [-1.393, 3.648, 15.518], [-7.444, 0.794, 15.517], [-2.903, 6.497, 15.518], [-5.173, 3.651, 16.421], [-6.686, 6.489, 16.43], [-2.147, 5.08, 16.442], [-0.644, 2.218, 16.427], [-3.656, 0.795, 16.433]]}, "structure_relaxed_in_r2scan": {"lattice_angstrom": [[0.0, 7.121, 0.0], [-7.553, 0.0, 0.0], [-0.005, 3.693, 30.418]], "species": ["Zr", "Zr", "Zr", "Zr", "Zr", "B", "B", "B", "B", "B", "B", "B", "B", "B", "B", "Zr", "Zr", "Zr", "Zr", "Zr", "C", "C", "C", "C", "C", "C", "C", "C", "C", "C", "C", "C", "C", "C", "C", "C", "C", "C", "C", "C", "C", "C", "C", "C", "C", "C", "C", "C", "C", "C", "C", "C", "C", "C", "C", "C", "C", "C", "C", "C", "C", "C", "C", "C", "C", "C", "C", "C", "C", "C", "C", "C", "C", "C", "C", "C", "C", "C", "C", "C", "C", "C", "C", "C", "C", "C", "C", "C", "C", "C", "C", "C", "C", "C", "C", "C", "C", "C", "C", "C", "C", "C", "C", "C", "C", "C", "C", "C", "C", "C", "C", "C", "C", "C", "C", "C", "C", "C", "C", "C", "C", "C", "C", "C", "C", "C", "C", "C", "C", "C", "C", "C", "C", "C", "C", "C", "C", "C", "C", "C", "C", "C", "C", "C", "C", "C", "C", "C", "C", "C", "C", "C", "C", "C", "C", "C", "C", "C", "C", "C", "C", "C", "C", "C", "C", "C", "C", "C", "C", "C", "C", "C", "C", "C", "C", "C", "C", "Zr", "Zr", "Zr", "Zr", "Zr", "B", "B", "B", "B", "B", "B", "B", "B", "B", "B", "Zr", "Zr", "Zr", "Zr", "Zr", "B", "B", "B", "B", "B", "B", "B", "B", "B", "B", "Zr", "Zr", "Zr", "Zr", "Zr", "B", "B", "B", "B", "B", "B", "B", "B", "B", "B"], "cartesian_positions_angstrom": [[-2.881, 6.37, -13.033], [-5.923, 4.936, -13.031], [-4.387, 2.091, -13.034], [-7.404, 0.654, -13.045], [-1.367, 3.518, -13.032], [-3.637, 4.24, -12.088], [-2.087, 1.369, -12.09], [-5.17, -0.05, -12.105], [-6.682, 2.791, -12.11], [-0.618, 5.649, -12.068], [-4.4, 5.65, -11.271], [-1.333, -0.047, -11.251], [-5.898, 1.38, -11.261], [-7.451, 4.221, -11.259], [-2.883, 2.839, -11.121], [-5.199, 3.549, -10.194], [-3.646, 0.636, -10.216], [-6.578, 6.307, -10.106], [-2.208, 5.045, -10.118], [-0.59, 2.037, -10.08], [-2.745, 2.721, -9.554], [-2.559, 3.546, -8.23], [-6.28, 4.423, -8.194], [-5.066, 0.08, -8.182], [-2.526, 0.027, -8.153], [-7.52, 3.546, -8.192], [-0.004, 0.098, -8.158], [-1.278, 0.847, -8.094], [-3.782, 4.392, -8.121], [-1.215, 4.396, -8.186], [-6.313, 0.842, -8.028], [-5.021, 3.612, -8.057], [-3.786, 0.848, -8.03], [-5.038, 6.213, -6.963], [-3.773, 5.353, -6.961], [-1.266, 1.803, -6.925], [-6.296, 5.349, -6.958], [-2.519, 6.205, -6.943], [-2.519, 2.66, -6.914], [-6.297, 1.83, -6.919], [-0.005, 6.193, -6.946], [0.004, 2.676, -6.925], [-1.261, 5.32, -6.96], [-3.78, 1.795, -6.907], [-5.033, 2.666, -6.902], [-2.512, 3.566, -5.673], [-5.041, -0.006, -5.68], [-6.297, 0.881, -5.662], [-1.259, 0.881, -5.663], [-0.002, 7.113, -5.679], [-3.774, 4.448, -5.669], [-2.515, -0.007, -5.669], [-6.3, 4.448, -5.673], [-0.007, 3.561, -5.662], [-1.255, 4.454, -5.663], [-3.776, 0.878, -5.646], [-5.035, 3.569, -5.651], [-6.296, 1.782, -4.404], [-1.261, 1.777, -4.41], [-5.034, 6.228, -4.41], [-3.777, 5.338, -4.414], [0.002, 6.227, -4.407], [-1.259, 5.344, -4.407], [-2.521, 6.228, -4.405], [-6.293, 5.34, -4.415], [-2.52, 2.667, -4.404], [-7.555, 2.668, -4.403], [-5.038, 2.673, -4.401], [-3.78, 1.779, -4.403], [0.0, 0.0, -3.147], [-1.259, 4.451, -3.147], [0.0, 3.561, -3.147], [-1.259, 0.89, -3.147], [-5.036, 0.0, -3.147], [-6.294, 4.451, -3.147], [-5.036, 3.561, -3.147], [-6.294, 0.89, -3.147], [-2.518, 0.0, -3.147], [-3.777, 4.451, -3.147], [-2.518, 3.561, -3.147], [-3.777, 0.89, -3.147], [-6.294, 1.78, -1.888], [0.0, 6.231, -1.888], [-6.294, 5.341, -1.888], [0.0, 2.67, -1.888], [-3.777, 1.78, -1.888], [-5.036, 6.231, -1.888], [-3.777, 5.341, -1.888], [-5.036, 2.67, -1.888], [-1.259, 1.78, -1.888], [-2.518, 6.231, -1.888], [-1.259, 5.341, -1.888], [-2.518, 2.67, -1.888], [-5.036, 3.561, -0.629], [-6.294, 0.89, -0.629], [-5.036, 0.0, -0.629], [-6.294, 4.451, -0.629], [-2.518, 3.561, -0.629], [-3.777, 0.89, -0.629], [-2.518, 0.0, -0.629], [-3.777, 4.451, -0.629], [0.0, 3.561, -0.629], [-1.259, 0.89, -0.629], [0.0, 0.0, -0.629], [-1.259, 4.451, -0.629], [-3.777, 5.341, 0.629], [-5.036, 2.67, 0.629], [-3.777, 1.78, 0.629], [-5.036, 6.231, 0.629], [-1.259, 5.341, 0.629], [-2.518, 2.67, 0.629], [-1.259, 1.78, 0.629], [-2.518, 6.231, 0.629], [-6.294, 5.341, 0.629], [-7.553, 2.67, 0.629], [-6.294, 1.78, 0.629], [-7.553, 6.231, 0.629], [-2.518, 0.0, 1.888], [-3.777, 4.451, 1.888], [-2.518, 3.561, 1.888], [-3.777, 0.89, 1.888], [0.0, 0.0, 1.888], [-1.259, 4.451, 1.888], [0.0, 3.561, 1.888], [-1.259, 0.89, 1.888], [-5.036, 0.0, 1.888], [-6.294, 4.451, 1.888], [-5.036, 3.561, 1.888], [-6.294, 0.89, 1.888], [-1.259, 1.78, 3.147], [-2.518, 6.231, 3.147], [-1.259, 5.341, 3.147], [-2.518, 2.67, 3.147], [-6.294, 1.78, 3.147], [-7.553, 6.231, 3.147], [-6.294, 5.341, 3.147], [-7.553, 2.67, 3.147], [-3.777, 1.78, 3.147], [-5.036, 6.231, 3.147], [-3.777, 5.341, 3.147], [-5.036, 2.67, 3.147], [-3.778, 4.447, 4.394], [-5.038, 0.01, 4.391], [-2.513, 0.016, 4.4], [-6.288, 4.437, 4.402], [-7.555, 0.003, 4.408], [-2.519, 3.556, 4.407], [-6.301, 0.896, 4.408], [-1.26, 4.442, 4.406], [-7.552, 3.56, 4.414], [-1.253, 0.898, 4.417], [-3.775, 0.894, 4.413], [-5.031, 3.552, 4.416], [-3.781, 5.346, 5.64], [-5.028, 6.227, 5.635], [-2.514, 6.189, 5.658], [-7.548, 6.228, 5.664], [-6.296, 5.386, 5.659], [-1.268, 5.339, 5.662], [-7.556, 2.655, 5.697], [-1.258, 1.797, 5.701], [-2.52, 2.667, 5.7], [-6.291, 1.788, 5.7], [-5.039, 2.645, 5.706], [-3.765, 1.802, 5.703], [-3.821, 4.432, 6.805], [-4.992, 0.021, 6.802], [-6.322, 4.384, 6.755], [-2.488, 0.07, 6.749], [-0.022, 3.664, 6.932], [-1.232, 0.784, 6.931], [-1.31, 4.461, 6.911], [-7.498, -0.014, 6.911], [-6.263, 0.871, 6.926], [-5.078, 3.641, 6.911], [-3.733, 0.807, 6.906], [-2.547, 3.581, 6.925], [-0.617, 5.774, 8.815], [-6.552, 2.842, 8.852], [-2.244, 1.605, 8.852], [-3.581, 4.333, 8.941], [-5.207, 0.106, 8.941], [-5.921, 5.072, 9.984], [-2.876, 6.492, 9.982], [-7.438, 0.8, 10.01], [-1.361, 3.642, 10.008], [-4.398, 2.219, 10.019], [-0.62, 2.221, 10.83], [-6.701, 6.482, 10.85], [-2.095, 5.083, 10.849], [-5.166, 3.646, 10.844], [-3.628, 0.797, 10.845], [-7.411, 4.345, 11.786], [-1.382, 0.094, 11.786], [-5.914, 1.505, 11.787], [-2.881, 2.939, 11.786], [-4.395, 5.78, 11.778], [-3.638, 0.796, 12.745], [-5.156, 3.646, 12.746], [-0.622, 2.22, 12.75], [-6.667, 6.488, 12.741], [-2.127, 5.078, 12.745], [-4.396, 2.221, 13.647], [-5.911, 5.071, 13.651], [-1.375, 3.647, 13.649], [-7.423, 0.795, 13.649], [-2.883, 6.495, 13.652], [-6.664, 2.93, 14.588], [-0.622, 5.782, 14.588], [-3.642, 4.357, 14.586], [-2.137, 1.516, 14.59], [-5.153, 0.085, 14.586], [-4.401, 2.219, 15.53], [-5.908, 5.074, 15.521], [-1.374, 3.648, 15.526], [-7.425, 0.793, 15.526], [-2.882, 6.494, 15.526], [-5.154, 3.644, 16.429], [-6.664, 6.488, 16.432], [-2.129, 5.084, 16.443], [-0.625, 2.222, 16.426], [-3.636, 0.791, 16.443]]}}, {"contact_face": "(10-11)", "contact_strains_percent": [-2.6, -2.8], "area_angstrom2": 53.8, "formula": "C170B48Zr24", "electron_barrier_eV": 4.07, "hole_barrier_eV": 1.23, "interface_energy_J_per_m2": 5.37, "k_mesh": [4, 4, 1], "largest_force_eV_per_angstrom": 0.263, "relaxation_settled": true, "thickest_mixed_layer_angstrom": 0.0, "contact_atoms": 72, "contact_atoms_over_3.6_angstrom_from_the_semiconductors": 44, "structure_from_the_learned_potential": {"lattice_angstrom": [[5.035, 3.561, 0.0], [-5.035, 7.121, 0.0], [1.488, -4.058, 31.407]], "species": ["B", "B", "B", "B", "Zr", "Zr", "Zr", "Zr", "B", "B", "B", "B", "B", "B", "B", "B", "Zr", "Zr", "Zr", "Zr", "B", "B", "B", "C", "B", "C", "C", "C", "C", "C", "C", "C", "C", "C", "C", "C", "C", "C", "C", "C", "C", "C", "C", "C", "C", "C", "C", "C", "C", "C", "C", "C", "C", "C", "C", "C", "C", "C", "C", "C", "C", "C", "C", "C", "C", "C", "C", "C", "C", "C", "C", "C", "C", "C", "C", "C", "C", "C", "C", "C", "C", "C", "C", "C", "C", "C", "C", "C", "C", "C", "C", "C", "C", "C", "C", "C", "C", "C", "C", "C", "C", "C", "C", "C", "C", "C", "C", "C", "C", "C", "C", "C", "C", "C", "C", "C", "C", "C", "C", "C", "C", "C", "C", "C", "C", "C", "C", "C", "C", "C", "C", "C", "C", "C", "C", "C", "C", "C", "C", "C", "C", "C", "C", "C", "C", "C", "C", "C", "C", "C", "C", "C", "C", "C", "C", "C", "C", "C", "C", "C", "C", "C", "C", "C", "C", "C", "C", "C", "C", "C", "C", "C", "C", "C", "C", "C", "C", "C", "C", "C", "C", "C", "C", "C", "C", "C", "C", "C", "C", "C", "C", "C", "C", "B", "C", "B", "B", "B", "Zr", "Zr", "Zr", "Zr", "B", "B", "B", "B", "B", "B", "B", "B", "Zr", "Zr", "Zr", "Zr", "B", "B", "B", "B", "B", "B", "B", "B", "Zr", "Zr", "Zr", "Zr", "B", "B", "B", "B", "B", "B", "B", "B", "Zr", "Zr", "Zr", "Zr", "B", "B", "B", "B"], "cartesian_positions_angstrom": [[0.515, 5.134, -11.542], [-1.999, 3.353, -11.54], [-0.739, 9.584, -11.529], [-3.254, 7.791, -11.526], [0.352, 2.683, -11.218], [2.884, 4.461, -11.203], [-3.408, 5.356, -11.154], [-0.892, 7.117, -11.143], [2.723, 1.981, -10.818], [-1.06, 4.685, -10.816], [1.488, 6.443, -10.809], [0.215, 0.241, -10.777], [2.01, 2.85, -9.511], [0.862, 7.351, -9.442], [-0.362, 1.189, -9.376], [-1.696, 5.569, -9.331], [-0.581, 9.421, -8.996], [0.628, 4.918, -8.975], [-1.785, 3.187, -8.921], [-3.029, 7.561, -8.797], [0.613, 2.398, -8.664], [-3.332, 5.019, -8.63], [-0.537, 6.886, -8.536], [3.687, 4.496, -8.199], [2.54, 3.54, -8.136], [-3.739, 5.422, -7.018], [-0.065, 6.186, -7.006], [0.009, 2.641, -6.963], [3.786, 5.337, -6.933], [1.269, 1.79, -6.917], [-2.506, 6.247, -6.887], [2.499, 6.194, -6.857], [1.271, 5.371, -6.866], [-1.291, 5.367, -6.858], [2.494, 2.664, -6.841], [-0.004, 9.75, -6.841], [-1.258, 8.951, -6.823], [1.262, 7.992, -5.722], [-0.004, 7.14, -5.711], [-0.01, 3.581, -5.702], [-1.273, 4.44, -5.678], [-2.522, 3.564, -5.672], [-1.266, 7.994, -5.661], [-0.002, 0.004, -5.66], [-3.791, 7.996, -5.668], [1.238, 4.461, -5.659], [3.776, 4.439, -5.648], [-2.523, 7.127, -5.652], [2.502, 3.586, -5.622], [1.256, 8.902, -4.429], [-0.007, 6.236, -4.423], [-0.004, 2.668, -4.425], [-1.262, 5.344, -4.399], [3.774, 5.344, -4.407], [1.254, 1.785, -4.406], [2.512, 6.234, -4.4], [-1.262, 8.904, -4.395], [-0.004, 9.788, -4.397], [-2.52, 6.235, -4.398], [1.247, 5.348, -4.395], [2.513, 2.679, -4.393], [-2.518, 7.121, -3.147], [1.259, 8.011, -3.147], [2.518, 3.561, -3.147], [-3.777, 8.011, -3.147], [0.0, 3.561, -3.147], [3.777, 4.451, -3.147], [0.0, 7.121, -3.147], [-1.259, 4.451, -3.147], [0.0, 0.0, -3.147], [-1.259, 8.011, -3.147], [-2.518, 3.561, -3.147], [1.259, 4.451, -3.147], [-1.259, 8.902, -1.888], [-2.518, 6.231, -1.888], [3.777, 5.341, -1.888], [2.518, 2.67, -1.888], [1.259, 5.341, -1.888], [0.0, 2.67, -1.888], [-3.777, 5.341, -1.888], [0.0, 6.231, -1.888], [1.259, 1.78, -1.888], [0.0, 9.792, -1.888], [-1.259, 5.341, -1.888], [2.518, 6.231, -1.888], [0.0, 0.0, -0.629], [-1.259, 8.011, -0.629], [0.0, 3.561, -0.629], [3.777, 4.451, -0.629], [-2.518, 3.561, -0.629], [1.259, 4.451, -0.629], [-2.518, 7.121, -0.629], [1.259, 8.011, -0.629], [2.518, 3.561, -0.629], [1.259, 0.89, -0.629], [0.0, 7.121, -0.629], [-1.259, 4.451, -0.629], [1.259, 1.78, 0.629], [0.0, 9.792, 0.629], [1.259, 5.341, 0.629], [0.0, 2.67, 0.629], [-1.259, 5.341, 0.629], [2.518, 6.231, 0.629], [-1.259, 8.902, 0.629], [-2.518, 6.231, 0.629], [-1.259, 1.78, 0.629], [2.518, 2.67, 0.629], [-3.777, 5.341, 0.629], [0.0, 6.231, 0.629], [2.518, 3.561, 1.888], [1.259, 0.89, 1.888], [-2.518, 3.561, 1.888], [1.259, 4.451, 1.888], [0.0, 7.121, 1.888], [-1.259, 4.451, 1.888], [0.0, 0.0, 1.888], [-1.259, 8.011, 1.888], [0.0, 3.561, 1.888], [3.777, 4.451, 1.888], [-2.518, 7.121, 1.888], [1.259, 8.011, 1.888], [-1.259, 1.78, 3.147], [2.518, 2.67, 3.147], [-1.259, 5.341, 3.147], [2.518, 6.231, 3.147], [-3.777, 5.341, 3.147], [0.0, 6.231, 3.147], [1.259, 1.78, 3.147], [0.0, 9.792, 3.147], [1.259, 5.341, 3.147], [0.0, 2.67, 3.147], [-1.259, 8.902, 3.147], [-2.518, 6.231, 3.147], [-2.518, 7.123, 4.399], [-3.779, 8.014, 4.405], [-2.517, 3.559, 4.405], [5.034, 3.561, 4.403], [2.519, 3.56, 4.405], [-1.257, 4.45, 4.403], [1.258, 4.448, 4.403], [1.26, 8.012, 4.406], [-1.256, 8.011, 4.405], [-0.0, 3.558, 4.412], [0.003, 7.121, 4.41], [3.776, 4.452, 4.412], [-2.515, 6.229, 5.65], [-1.254, 5.336, 5.662], [2.524, 6.231, 5.667], [0.002, 9.794, 5.661], [-3.775, 5.339, 5.664], [2.519, 2.675, 5.663], [1.258, 1.783, 5.665], [-1.257, 8.904, 5.662], [1.264, 5.341, 5.662], [-0.002, 2.668, 5.679], [0.004, 6.226, 5.674], [-1.258, 1.776, 5.684], [-2.516, 7.115, 6.905], [-3.776, 8.014, 6.919], [-2.508, 3.562, 6.917], [-1.245, 4.45, 6.921], [-5.033, 7.128, 6.916], [1.258, 8.004, 6.929], [2.515, 3.563, 6.924], [1.26, 4.457, 6.927], [-1.258, 8.014, 6.926], [-0.004, 7.123, 6.943], [0.006, 3.56, 6.948], [3.777, 4.452, 6.961], [-2.512, 6.213, 8.14], [-3.78, 5.354, 8.165], [2.513, 2.666, 8.171], [-1.247, 5.343, 8.18], [-0.001, 9.788, 8.176], [1.26, 1.798, 8.19], [-1.252, 8.924, 8.184], [2.518, 6.242, 8.196], [1.268, 5.366, 8.203], [0.001, 6.22, 8.226], [0.002, 2.66, 8.236], [-1.267, 1.807, 8.254], [-3.78, 7.959, 9.348], [0.001, 0.041, 9.36], [-2.497, 7.132, 9.362], [-1.273, 4.424, 9.38], [-2.505, 3.606, 9.382], [1.286, 4.434, 9.383], [2.502, 3.551, 9.402], [-1.275, 8.011, 9.427], [1.246, 8.025, 9.456], [-0.015, 7.162, 9.486], [0.063, 3.61, 9.528], [3.738, 4.373, 9.54], [-2.549, 6.258, 10.656], [-3.688, 5.294, 10.729], [0.526, 2.901, 11.062], [3.317, 4.762, 11.158], [-0.607, 7.371, 11.21], [3.018, 2.22, 11.311], [1.771, 6.597, 11.44], [-0.644, 4.868, 11.499], [-4.468, 7.49, 11.52], [1.682, 4.214, 11.854], [0.355, 8.601, 11.902], [-0.876, 2.433, 11.964], [-2.021, 6.938, 12.036], [-0.227, 9.546, 13.302], [-1.502, 3.341, 13.332], [1.047, 5.1, 13.338], [-2.736, 7.804, 13.345], [0.88, 2.668, 13.661], [3.394, 4.43, 13.676], [-2.897, 5.326, 13.723], [-0.362, 7.103, 13.739], [-1.794, 9.115, 14.051], [-4.309, 7.324, 14.056], [1.986, 6.432, 14.064], [-0.529, 4.652, 14.065], [-1.157, 5.539, 15.517], [1.364, 7.32, 15.523], [2.618, 2.878, 15.503], [0.096, 1.096, 15.499], [-0.057, 9.327, 15.869], [-2.573, 7.548, 15.872], [-1.313, 3.093, 15.879], [1.205, 4.872, 15.878], [-0.208, 6.871, 16.247], [-2.728, 5.092, 16.234], [3.565, 4.204, 16.234], [1.048, 2.424, 16.228], [-0.833, 7.756, 17.697], [-3.353, 5.977, 17.685], [2.945, 5.084, 17.698], [0.427, 3.304, 17.704], [0.27, 0.856, 18.048], [2.788, 2.635, 18.048], [-0.988, 5.301, 18.055], [1.532, 7.082, 18.058], [0.111, 9.088, 18.41], [-2.404, 7.309, 18.416], [-1.143, 2.849, 18.43], [1.379, 4.631, 18.433]]}, "structure_relaxed_in_r2scan": {"lattice_angstrom": [[5.035, 3.561, 0.0], [-5.035, 7.121, 0.0], [1.488, -3.897, 31.448]], "species": ["B", "B", "B", "B", "Zr", "Zr", "Zr", "Zr", "B", "B", "B", "B", "B", "B", "B", "B", "Zr", "Zr", "Zr", "Zr", "B", "B", "B", "C", "B", "C", "C", "C", "C", "C", "C", "C", "C", "C", "C", "C", "C", "C", "C", "C", "C", "C", "C", "C", "C", "C", "C", "C", "C", "C", "C", "C", "C", "C", "C", "C", "C", "C", "C", "C", "C", "C", "C", "C", "C", "C", "C", "C", "C", "C", "C", "C", "C", "C", "C", "C", "C", "C", "C", "C", "C", "C", "C", "C", "C", "C", "C", "C", "C", "C", "C", "C", "C", "C", "C", "C", "C", "C", "C", "C", "C", "C", "C", "C", "C", "C", "C", "C", "C", "C", "C", "C", "C", "C", "C", "C", "C", "C", "C", "C", "C", "C", "C", "C", "C", "C", "C", "C", "C", "C", "C", "C", "C", "C", "C", "C", "C", "C", "C", "C", "C", "C", "C", "C", "C", "C", "C", "C", "C", "C", "C", "C", "C", "C", "C", "C", "C", "C", "C", "C", "C", "C", "C", "C", "C", "C", "C", "C", "C", "C", "C", "C", "C", "C", "C", "C", "C", "C", "C", "C", "C", "C", "C", "C", "C", "C", "C", "C", "C", "C", "C", "C", "C", "B", "C", "B", "B", "B", "Zr", "Zr", "Zr", "Zr", "B", "B", "B", "B", "B", "B", "B", "B", "Zr", "Zr", "Zr", "Zr", "B", "B", "B", "B", "B", "B", "B", "B", "Zr", "Zr", "Zr", "Zr", "B", "B", "B", "B", "B", "B", "B", "B", "Zr", "Zr", "Zr", "Zr", "B", "B", "B", "B"], "cartesian_positions_angstrom": [[0.507, 5.068, -11.546], [-2.01, 3.288, -11.561], [-0.746, 9.521, -11.54], [-3.259, 7.725, -11.532], [0.351, 2.619, -11.218], [2.882, 4.389, -11.208], [-3.415, 5.282, -11.155], [-0.894, 7.05, -11.13], [2.722, 1.918, -10.825], [-1.07, 4.604, -10.816], [1.482, 6.376, -10.832], [0.209, 0.17, -10.8], [2.018, 2.814, -9.503], [0.86, 7.281, -9.455], [-0.336, 1.118, -9.38], [-1.698, 5.487, -9.33], [-0.584, 9.338, -9.014], [0.615, 4.853, -8.994], [-1.819, 3.088, -8.973], [-3.043, 7.509, -8.784], [0.621, 2.337, -8.666], [-3.317, 4.956, -8.637], [-0.556, 6.812, -8.572], [3.752, 4.437, -8.172], [2.579, 3.542, -8.131], [-3.744, 5.393, -7.005], [-0.062, 6.17, -7.018], [0.025, 2.634, -6.954], [3.807, 5.323, -6.928], [1.28, 1.803, -6.91], [-2.503, 6.243, -6.886], [2.515, 6.194, -6.852], [1.293, 5.37, -6.87], [-1.294, 5.394, -6.785], [2.502, 2.676, -6.827], [-0.007, 9.751, -6.838], [-1.269, 8.953, -6.833], [1.265, 7.991, -5.729], [0.004, 7.126, -5.702], [0.008, 3.57, -5.706], [-1.261, 4.423, -5.674], [-2.513, 3.559, -5.674], [-1.255, 7.993, -5.682], [0.006, 0.012, -5.675], [-3.776, 7.997, -5.671], [1.257, 4.448, -5.664], [3.782, 4.441, -5.633], [-2.512, 7.127, -5.649], [2.515, 3.574, -5.619], [1.255, 8.898, -4.428], [0.002, 6.226, -4.421], [0.009, 2.669, -4.419], [-1.259, 5.344, -4.399], [3.781, 5.353, -4.404], [1.265, 1.778, -4.411], [2.512, 6.232, -4.399], [-1.246, 8.896, -4.404], [0.001, 9.79, -4.405], [-2.518, 6.228, -4.402], [1.256, 5.343, -4.402], [2.526, 2.668, -4.386], [-2.518, 7.121, -3.147], [1.259, 8.011, -3.147], [2.518, 3.561, -3.147], [-3.777, 8.011, -3.147], [0.0, 3.561, -3.147], [3.777, 4.451, -3.147], [0.0, 7.121, -3.147], [-1.259, 4.451, -3.147], [0.0, 0.0, -3.147], [-1.259, 8.011, -3.147], [-2.518, 3.561, -3.147], [1.259, 4.451, -3.147], [-1.259, 8.902, -1.888], [-2.518, 6.231, -1.888], [3.777, 5.341, -1.888], [2.518, 2.67, -1.888], [1.259, 5.341, -1.888], [0.0, 2.67, -1.888], [-3.777, 5.341, -1.888], [0.0, 6.231, -1.888], [1.259, 1.78, -1.888], [0.0, 9.792, -1.888], [-1.259, 5.341, -1.888], [2.518, 6.231, -1.888], [0.0, 0.0, -0.629], [-1.259, 8.011, -0.629], [0.0, 3.561, -0.629], [3.777, 4.451, -0.629], [-2.518, 3.561, -0.629], [1.259, 4.451, -0.629], [-2.518, 7.121, -0.629], [1.259, 8.011, -0.629], [2.518, 3.561, -0.629], [1.259, 0.89, -0.629], [0.0, 7.121, -0.629], [-1.259, 4.451, -0.629], [1.259, 1.78, 0.629], [0.0, 9.792, 0.629], [1.259, 5.341, 0.629], [0.0, 2.67, 0.629], [-1.259, 5.341, 0.629], [2.518, 6.231, 0.629], [-1.259, 8.902, 0.629], [-2.518, 6.231, 0.629], [-1.259, 1.78, 0.629], [2.518, 2.67, 0.629], [-3.777, 5.341, 0.629], [0.0, 6.231, 0.629], [2.518, 3.561, 1.888], [1.259, 0.89, 1.888], [-2.518, 3.561, 1.888], [1.259, 4.451, 1.888], [0.0, 7.121, 1.888], [-1.259, 4.451, 1.888], [0.0, 0.0, 1.888], [-1.259, 8.011, 1.888], [0.0, 3.561, 1.888], [3.777, 4.451, 1.888], [-2.518, 7.121, 1.888], [1.259, 8.011, 1.888], [-1.259, 1.78, 3.147], [2.518, 2.67, 3.147], [-1.259, 5.341, 3.147], [2.518, 6.231, 3.147], [-3.777, 5.341, 3.147], [0.0, 6.231, 3.147], [1.259, 1.78, 3.147], [0.0, 9.792, 3.147], [1.259, 5.341, 3.147], [0.0, 2.67, 3.147], [-1.259, 8.902, 3.147], [-2.518, 6.231, 3.147], [-2.516, 7.121, 4.4], [-3.776, 8.011, 4.404], [-2.518, 3.56, 4.405], [5.036, 3.562, 4.405], [2.519, 3.558, 4.407], [-1.259, 4.449, 4.405], [1.262, 4.45, 4.408], [1.258, 8.01, 4.406], [-1.257, 8.011, 4.404], [0.001, 3.563, 4.409], [0.001, 7.12, 4.411], [3.777, 4.449, 4.41], [-2.518, 6.23, 5.652], [-1.258, 5.338, 5.661], [2.521, 6.232, 5.668], [0.0, 9.795, 5.664], [-3.779, 5.34, 5.661], [2.515, 2.67, 5.663], [1.256, 1.777, 5.665], [-1.256, 8.906, 5.659], [1.262, 5.342, 5.667], [0.001, 2.666, 5.671], [-0.001, 6.225, 5.671], [-1.258, 1.782, 5.674], [-2.522, 7.12, 6.899], [-3.788, 8.012, 6.921], [-2.512, 3.56, 6.922], [-1.255, 4.446, 6.92], [-5.041, 7.125, 6.922], [1.258, 8.004, 6.926], [2.518, 3.564, 6.919], [1.255, 4.442, 6.916], [-1.262, 8.01, 6.919], [-0.003, 7.124, 6.934], [-0.003, 3.557, 6.943], [3.778, 4.458, 6.951], [-2.512, 6.217, 8.134], [-3.78, 5.353, 8.156], [2.514, 2.663, 8.164], [-1.256, 5.344, 8.179], [-0.008, 9.776, 8.189], [1.258, 1.796, 8.2], [-1.261, 8.908, 8.183], [2.509, 6.232, 8.195], [1.262, 5.364, 8.19], [-0.005, 6.222, 8.222], [-0.002, 2.66, 8.227], [-1.269, 1.802, 8.252], [-3.77, 7.958, 9.351], [0.006, 0.035, 9.355], [-2.505, 7.115, 9.342], [-1.294, 4.424, 9.386], [-2.516, 3.599, 9.37], [1.294, 4.397, 9.305], [2.502, 3.545, 9.403], [-1.281, 7.986, 9.425], [1.226, 8.027, 9.445], [-0.026, 7.156, 9.471], [0.062, 3.622, 9.537], [3.743, 4.393, 9.523], [-2.582, 6.246, 10.646], [-3.756, 5.352, 10.689], [0.553, 2.975, 11.089], [3.315, 4.83, 11.155], [-0.623, 7.45, 11.182], [3.04, 2.278, 11.302], [1.816, 6.698, 11.489], [-0.618, 4.933, 11.511], [-4.455, 7.57, 11.531], [1.695, 4.299, 11.848], [0.334, 8.669, 11.897], [-0.863, 2.506, 11.972], [-2.02, 6.972, 12.019], [-0.212, 9.616, 13.316], [-1.485, 3.411, 13.349], [1.068, 5.182, 13.333], [-2.724, 7.869, 13.342], [0.892, 2.736, 13.648], [3.412, 4.504, 13.672], [-2.884, 5.398, 13.724], [-0.354, 7.168, 13.734], [-1.779, 9.183, 14.048], [-4.292, 7.387, 14.056], [2.007, 6.498, 14.077], [-0.51, 4.718, 14.063], [-1.148, 5.621, 15.527], [1.371, 7.396, 15.537], [2.622, 2.957, 15.514], [0.102, 1.181, 15.511], [-0.042, 9.398, 15.883], [-2.56, 7.62, 15.888], [-1.304, 3.173, 15.893], [1.215, 4.948, 15.897], [-0.195, 6.942, 16.258], [-2.717, 5.163, 16.255], [3.576, 4.275, 16.249], [1.059, 2.497, 16.242], [-0.833, 7.847, 17.71], [-3.355, 6.068, 17.707], [2.945, 5.174, 17.716], [0.427, 3.392, 17.723], [0.271, 0.941, 18.068], [2.789, 2.716, 18.072], [-0.989, 5.391, 18.078], [1.528, 7.173, 18.082], [0.114, 9.175, 18.428], [-2.402, 7.389, 18.438], [-1.137, 2.932, 18.452], [1.384, 4.708, 18.454]]}}], "notes_on_the_results": {"notes": ["the search could add or remove atoms at the chemical potentials given, as if from a reservoir, and the interface energy includes what that gained; had the two crystals been their only source, with pure elements left over, the same cells would give 5.54 J/m², or less if those elements reacted in turn"]}, "run_times": ["structure search with the learned potential PET-MAD, 2 runs (222 to 242 atoms): 1,163 to 1,627 s each on 16 vCPUs (Intel Xeon).", "r²SCAN relaxation in our DFT code, 2 runs (222 to 242 atoms): 256 to 262 s each on 16 vCPUs (AMD EPYC).", "r²SCAN single point in our DFT code (222 atoms): 174 s on 16 vCPUs (AMD EPYC).", "r²SCAN single point in our DFT code (242 atoms): 136 s on 16 vCPUs (AMD EPYC)."]}